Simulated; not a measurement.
{"formula": "CsPuTeO6", "space_group": "Imma", "property": "phonon spectrum", "method": {"name": "harmonic phonons by finite displacements in r²SCAN", "program": "The DFT code for the forces and phonopy 4.13 for the interpolation, with our own scripts for the force constants and sums", "known_error": "In our tests of r²SCAN on magnetic insulators, mostly with a U, the highest optical frequency at Γ, without any longitudinal shift, was typically 1% from the measured one and at worst 35% (17 crystals), and the entropy, which lacks the spins' part, up to 22% too low (4)."}, "notes": ["The force constants are from frozen waves at 6 distinct wavevectors, on a superlattice that is at least 14 Å across.", "Its magnetic state has less symmetry than its space group, as has any distortion that comes with it, which can split modes, and where it makes two kinds of one named point, the softer is listed.", "The LO–TO splitting is from Born charges and ε∞ found by perturbation theory with PBEsol+U, on the crystal as relaxed in PBEsol+U, with a U of 4 eV on Pu, so the longitudinal modes and the highest frequency are less sure than the rest.", "The sums over the modes are given whether or not the crystal survives to each temperature, and leave out anharmonicity, thermal expansion and the spins' part.", "An instability between the calculated wavevectors could be missed, as could a weak one to a uniform strain.", "The Debye temperature is that of a Debye spectrum with the same mean frequency, and can lie far from the usual one, which rests on the sound waves.", "The dispersion's lines are in the reciprocal axes of the conventional cell, and run from Γ up to the wave that doubles the primitive cell. A point with * is interpolated, which is least sure for the lowest branches, and can make a real mode imaginary. At ζ = 0 the longitudinal modes have their shift for that direction. The moments make some equivalent directions unlike. Each line is only one of those, and its indices don't say which.", "Wavevectors q are in the reciprocal axes of the conventional cell.", "The vibrations are calculated without spin–orbit coupling, which can shift them with such heavy atoms.", "We haven't tested the vibrations of any compound of Np, Pu, Am or Cm against measurement.", "The remaining notes are on the crystal's structure and ground state.", "A partly filled 5f shell has several states in r²SCAN, and a calculation can end in one that is up to 0.1 eV per atom above the lowest, with another gap and another ranking of the magnetic orders.", "r²SCAN puts the filled 5f levels of plutonium too high and the empty ones too low, so the real gap may be much wider than r²SCAN's, as it was by 1.5 to 2 eV in our tests of three dioxides.", "r²SCAN can choose the wrong magnetic order, or give one to a crystal that really has none."], "caution": "The crystal's structure or ground state is in some doubt; see the notes after the results.", "structure": {"cell": {"a": 7.36, "b": 7.74, "c": 10.811}, "sites": [["Cs", "4e", 0, 0.25, 0.6172], ["Pu", "4a", 0, 0, 0], ["Te", "4c", 0.25, 0.25, 0.25], ["O", "4e", 0, 0.25, 0.3104], ["O", "4e", 0, 0.25, 0.9281], ["O", "16j", 0.2043, 0.0726, 0.1306]], "relaxed_in": "r²SCAN", "starting_structure": "a calculated one from the Alexandria database"}, "values": {"has_imaginary_modes": false, "highest_frequency_cm-1": 796, "optical_frequencies_at_gamma_cm-1": [37, 38, 42, 44, 47, 48, 104, 109, 110, 116, 130, 134, 144, 158, 176, 181, 185, 206, 237, 244, 246, 256, 268, 275, 277, 294, 305, 309, 314, 320, 367, 372, 383, 403, 403, 408, 423, 432, 453, 461, 471, 500, 561, 619, 629, 636, 655, 700, 718, 767, 790], "frequencies_at_zone_boundary_cm-1": {"q = (0, 0, 1)": [28, 37, 40, 40, 42, 44, 48, 48, 87, 102, 106, 111, 118, 126, 128, 144, 161, 176, 186, 202, 208, 235, 242, 247, 251, 252, 262, 301, 303, 308, 327, 351, 362, 365, 390, 392, 406, 411, 413, 427, 442, 443, 460, 481, 560, 575, 576, 598, 609, 695, 740, 759, 763, 795], "q = (0, 1/2, 1/2)": [31, 37, 39, 42, 46, 47, 47, 53, 89, 99, 102, 111, 116, 124, 129, 137, 151, 171, 196, 212, 220, 229, 237, 240, 252, 281, 283, 288, 303, 311, 344, 345, 349, 350, 357, 394, 398, 407, 422, 432, 440, 447, 457, 479, 529, 586, 591, 632, 643, 697, 698, 753, 763, 792], "q = (1/2, 1/2, 0)": [32, 32, 38, 39, 44, 44, 48, 48, 96, 97, 115, 116, 126, 129, 141, 144, 147, 148, 196, 197, 234, 236, 250, 253, 265, 266, 286, 286, 294, 303, 346, 347, 354, 354, 366, 371, 399, 403, 421, 422, 443, 443, 455, 456, 561, 563, 620, 623, 646, 650, 733, 735, 787, 788], "q = (1/2, 0, 1/2)": [33, 35, 38, 41, 45, 52, 53, 54, 75, 101, 105, 105, 123, 126, 144, 148, 166, 170, 176, 220, 235, 236, 236, 247, 260, 268, 274, 277, 280, 295, 309, 341, 366, 376, 382, 386, 402, 406, 413, 416, 429, 441, 456, 466, 563, 566, 608, 631, 650, 651, 730, 733, 786, 792]}, "dispersion_cm-1": {"(ζ, 0, 0)": {"ζ = 0": [0, 0, 0, 37, 38, 42, 44, 48, 54, 104, 109, 110, 116, 131, 134, 144, 158, 176, 181, 185, 220, 237, 244, 246, 256, 268, 275, 277, 294, 307, 309, 314, 320, 368, 383, 403, 403, 408, 423, 432, 438, 453, 461, 471, 500, 561, 629, 636, 655, 682, 718, 742, 767, 790], "ζ = 1/2*": [33, 35, 39, 41, 45, 52, 56, 78, 79, 81, 81, 119, 122, 136, 139, 154, 158, 165, 176, 218, 234, 235, 242, 249, 256, 260, 270, 280, 295, 304, 306, 345, 364, 365, 379, 389, 400, 408, 416, 427, 434, 436, 457, 464, 526, 607, 618, 628, 628, 651, 732, 739, 785, 792], "ζ = 1": [28, 37, 40, 40, 42, 44, 48, 48, 87, 102, 106, 111, 118, 126, 128, 144, 161, 176, 186, 202, 208, 235, 242, 247, 251, 252, 262, 301, 303, 308, 327, 351, 362, 365, 390, 392, 406, 411, 413, 427, 442, 443, 460, 481, 560, 575, 576, 598, 609, 695, 740, 759, 763, 795]}, "(0, ζ, 0)": {"ζ = 0": [0, 0, 0, 37, 42, 44, 44, 47, 48, 104, 109, 110, 116, 130, 134, 144, 168, 176, 181, 185, 206, 237, 244, 247, 256, 268, 277, 288, 294, 305, 309, 314, 320, 367, 372, 383, 403, 403, 408, 432, 440, 453, 461, 500, 558, 561, 619, 629, 654, 700, 718, 735, 767, 790], "ζ = 1/2*": [32, 38, 38, 43, 46, 48, 56, 60, 84, 96, 98, 108, 113, 119, 135, 136, 164, 164, 201, 202, 216, 224, 239, 244, 253, 281, 288, 294, 302, 310, 321, 344, 348, 353, 366, 396, 398, 404, 423, 432, 435, 448, 466, 496, 531, 573, 599, 608, 639, 697, 733, 734, 764, 792], "ζ = 1": [28, 37, 40, 40, 42, 44, 48, 48, 87, 102, 106, 111, 118, 126, 128, 144, 161, 176, 186, 202, 208, 235, 242, 247, 251, 252, 262, 301, 303, 308, 327, 351, 362, 365, 390, 392, 406, 411, 413, 427, 442, 443, 460, 481, 560, 575, 576, 598, 609, 695, 740, 759, 763, 795]}, "(0, 0, ζ)": {"ζ = 0": [0, 0, 0, 38, 42, 44, 45, 47, 48, 104, 109, 110, 116, 131, 134, 144, 158, 176, 185, 191, 206, 237, 244, 246, 256, 268, 275, 277, 303, 306, 309, 314, 320, 371, 374, 403, 403, 408, 421, 423, 432, 453, 471, 474, 500, 561, 619, 636, 655, 700, 718, 746, 767, 790], "ζ = 1/2*": [25, 37, 40, 41, 42, 46, 47, 60, 82, 83, 95, 102, 120, 133, 136, 137, 164, 175, 189, 206, 215, 227, 239, 247, 250, 252, 276, 286, 304, 312, 333, 335, 339, 354, 371, 400, 408, 410, 420, 424, 424, 448, 469, 477, 530, 564, 604, 614, 639, 697, 729, 751, 766, 792], "ζ = 1": [28, 37, 40, 40, 42, 44, 48, 48, 87, 102, 106, 111, 118, 126, 128, 144, 161, 176, 186, 202, 208, 235, 242, 247, 251, 252, 262, 301, 303, 308, 327, 351, 362, 365, 390, 392, 406, 411, 413, 427, 442, 443, 460, 481, 560, 575, 576, 598, 609, 695, 740, 759, 763, 795]}}, "density_of_states": {"bin_width_cm-1": 40, "percent_of_modes": [5, 11, 7, 8, 4, 6, 8, 7, 5, 6, 8, 5, 1, 1, 3, 4, 2, 1, 3, 4]}, "mean_frequency_cm-1": 313, "mean_frequency_by_element_cm-1": {"Cs": 42, "Pu": 153, "Te": 250, "O": 396}, "debye_temperature_of_the_mean_frequency_K": 601, "widest_gap_cm-1": 0, "zero_point_energy_meV_per_atom": 58.3, "vibrational_free_energy_meV_per_atom": {"50 K": 57, "100 K": 54, "200 K": 40, "298 K": 17, "600 K": -89, "1000 K": -286}, "vibrational_entropy_J_per_K_mol_atoms": {"50 K": 4.0, "100 K": 9.1, "200 K": 18.3, "298 K": 25.6, "600 K": 40.9, "1000 K": 53.1}, "isochoric_heat_capacity_J_per_K_mol_atoms": {"50 K": 5.3, "100 K": 10.0, "200 K": 16.5, "298 K": 19.9, "600 K": 23.4, "1000 K": 24.3}, "isochoric_specific_heat_at_298_K_J_per_g_K": 0.298, "mean_on_site_force_constant_N_per_m": {"Cs": 16, "Pu": 507, "Te": 651, "O": 184}, "rms_displacement_along_one_axis_at_298_K_Å": {"Cs": 0.185, "Pu": 0.063, "Te": 0.064, "O": 0.105}, "rms_displacement_along_one_axis_at_0_K_Å": {"Cs": 0.056, "Pu": 0.026, "Te": 0.029, "O": 0.062}, "rms_displacement_by_axis_at_298_K_Å": {"Cs": {"a": 0.165, "b": 0.192, "c": 0.195}, "Pu": {"a": 0.065, "b": 0.061, "c": 0.064}, "Te": {"a": 0.056, "b": 0.072, "c": 0.062}, "O": {"a": 0.1, "b": 0.11, "c": 0.104}}}, "ground_state": {"method": "r²SCAN", "program": "dft", "energy_above_hull_meV_per_atom": 0, "magnetic_order": "antiferromagnetic"}, "notes_on_the_results": {"notes": ["The optical frequencies at Γ are without the shift of the longitudinal modes, which takes none above the highest.", "The zone's boundary is listed only where a wave doubles the cell. The softest mode there has 53% of its kinetic energy on Cs, 31% on Pu and 16% on O, and moves the atoms mostly along b. Cs moves furthest.", "The spectrum has no gap wider than 6 cm⁻¹.", "The forces are those of its calculated antiferromagnetic order at 0 K.", "The remaining notes are on the crystal's structure and ground state.", "The ground state's moments on plutonium are the spins alone, without the orbital moments that spin–orbit coupling brings. The real moments on plutonium, and their order, may be quite different, or they may vanish.", "In its magnetic order, a distortion shifts atoms by up to 0.02 Å, which is averaged out in the structure that is given.", "The ground state's band edges weren't searched for again with spin–orbit coupling, so its gap with that may be too wide."]}, "run_times": {"this_property": ["r²SCAN single point, 90 runs (spin-polarised): from 8.9 min (36 atoms, 96 k-points) to 3.2 h (72 atoms, 48 k-points) on 16 vCPUs (Intel Xeon), summing to 101 h.", "r²SCAN single point, 56 runs (spin-polarised): from 5.5 min (36 atoms, 96 k-points) to 98 min (72 atoms, 48 k-points) on 32 vCPUs, summing to 26 h.", "PBEsol+U single point, 2 runs (36 atoms, 18 k-points, spin-polarised): 71 s to 6.3 min each on 4 vCPUs (Intel Xeon).", "PBEsol+U single point (36 atoms, 64 k-points, spin-polarised): 77 s on 16 vCPUs (Intel Xeon).", "PBEsol+U search for the lowest filling of the orbitals (36 atoms, 4 k-points, spin-polarised, light settings): 3.0 min on 4 vCPUs (Intel Xeon).", "PBEsol+U relaxation (36 atoms, 18 k-points, spin-polarised, 6 steps): 4.0 min on 16 vCPUs (Intel Xeon).", "PBEsol+U single point with band energies, 2 runs (36 atoms, 64 k-points, spin-polarised): 55 s (bands at 50 k-points) and 1.7 min (bands at 35 k-points) on 16 vCPUs.", "PBEsol+U DFPT permittivity and Born charges with their ground state (36 atoms, 48 k-points, 4×4×4 k-mesh for the field's response in a reduced basis, spin-polarised): 13 min on 32 vCPUs (Intel Xeon).", "phonopy, phonon spectrum and thermal properties from given force constants (18 atoms): 6 s on 4 vCPUs (AMD EPYC).", "phonopy, phonon density of states from given force constants (18 atoms): 3 s on 4 vCPUs (AMD EPYC).", "phonopy, phonon dispersion from given force constants (18 atoms): 2 s on 4 vCPUs (AMD EPYC).", "Together these used 2473 vCPU-hours."]}}